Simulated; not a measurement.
{"material": "monolayer WS₂ on Rh(110)", "family": "contacts to monolayer semiconductors", "design": {"channel": "WS2", "contact": "Rh", "face": "(110)"}, "system": "monolayer WS₂ on Rh(110)", "channel": "WS₂", "contact": "Rh", "contact_structure": "fcc", "contact_face": "(110)", "method": "One unstrained sheet on a slab of the contact, relaxed in r²SCAN+rVV10 by our DFT code, with 0.1 eV of Gaussian smearing, from a structure that the learned potential PET-MAD had chosen and relaxed. The Fermi level and the electrostatic potential are from r²SCAN+rVV10 single points in our DFT code. The work of separation is from r²SCAN+rVV10 single points on the whole and its two parts, in our DFT code. The free sheet's HSE06 band edges, from our DFT code, with corrections for spin–orbit coupling and the k-mesh from r²SCAN+rVV10 in VASP 6.6.1 (our patched build), are placed by the electrostatic potential at the sheet's innermost atoms. The values are the cells' weighted mean. The sheet can shift the work function even of this contact's underside, so that is taken from a single point on each bare slab, with the contact's atoms left in place, in r²SCAN+rVV10 in our DFT code. The change in the vacuum level is counted from that bare underside too, so it includes any change that the sheet makes by moving the contact's top atoms.", "check_against_measurements": {"summary": "Against published spectra of 18 monolayers on clean conductors (such as those of Bruix et al.), hole barriers were 0.20 eV off (root mean square, and 0.64 at worst), and the change from one channel to another 0.13 eV off, while three monolayer transistors' electron barriers (Xing et al. and Liu et al.) were 0.16 to 0.63 eV under the calculated ones. The change from one contact to another is much less sure: in those spectra it was 0.23 eV off, no better than predicting no change (0.20), and in devices, mostly of thicker flakes that were calculated as one sheet, it was 0.34 eV off against 0.42, a gain that rests on one laboratory's series, with only 5 of 14 large calculated changes measured at half their size or more. One more measured contact gave no result, as its relaxation didn't settle. A later comparison, with one spectrum each of MoSSe, WSSe, PtTe₂, phosphorene, arsenene and PbI₂ (such as that of Sakano et al.), was worse: their hole barriers were 0.38 eV off (0.73 for phosphorene), and a change of channel 0.41 eV, against 0.73 for predicting none. Beyond those, only the dichalcogenides of Mo and W, PtSe₂, InSe and GaSe were compared. The other properties, the metallic compounds and most of the other contacts weren't.", "properties": {"electron barrier": {"bar": "missed, with an error of 0.23 eV in a change of contact in spectra, against 0.20 for predicting no change, though it met the bar in devices and, over all the spectra, for a change of channel", "least_change_taken_as_resolved": "0.45 eV"}, "hole barrier": {"bar": "missed, with an error of 0.23 eV in a change of contact in spectra, against 0.20 for predicting no change, though it met the bar in devices and, over all the spectra, for a change of channel", "least_change_taken_as_resolved": "0.45 eV"}}, "failed": {"a barrier's change between two contacts, against spectra": "an error in a change of 0.23 eV, against a bar of 0.40 and 0.20 for predicting no change, though it beat that against devices"}}, "limits": "This is an ideal, clean and static contact to an undoped sheet, unlike a metal that is evaporated straight onto one. The free sheet's edges are moved rigidly, which leaves out the contact's screening of the gap and the mixing of their states. Barriers read from transistors can be far lower. Only pure Fe, Co and Ni have spin, and no charge density wave is looked for, though a contact's free top layer can relax into one. A thin slab's work function and the change in its vacuum level swing with its thickness, and the sheet can settle differently on each slab. Here the two slabs' changes are 0.18 eV apart (3.9% of the work function).", "caution": "Some of these results are doubtful; see the notes after them.", "definitions": "The electron barrier is the sheet's conduction edge less the Fermi level, and the hole barrier the Fermi level less its valence edge. The spacing is between the two facing planes of atoms. The work of separation parts the two without letting either relax.", "free_sheet": {"structure": "2H", "lattice_A": [3.17, 3.17], "ionisation_energy_eV": 5.89, "electron_affinity_eV": 3.823}, "values": {"electron_barrier_eV": 0.925, "hole_barrier_eV": 1.141, "work_function_of_slab_underside_eV": 4.572, "vacuum_level_change_on_adding_sheet_eV": 0.128, "rigid_work_of_separation_J_per_m2": 1.806, "spacing_between_outer_planes_A": 2.152}, "cells": [{"contact_thickness": "6 planes", "contact_strains": [0.0249, -0.0237], "area_A2": 60.9, "weight": 0.5, "values": {"electron_barrier_eV": 0.89, "hole_barrier_eV": 1.176, "work_function_of_slab_underside_eV": 4.452, "vacuum_level_change_on_adding_sheet_eV": 0.216, "rigid_work_of_separation_J_per_m2": 1.821, "spacing_between_outer_planes_A": 2.169}, "largest_force_eV_per_A": 0.033, "structure_from_learned_potential": {"cell_A": [[0.0, 5.49, 0.0], [-11.093, -2.745, 0.0], [0.0, 0.0, 25.923]], "symbols": ["W", "S", "S", "W", "S", "S", "W", "S", "S", "W", "S", "S", "W", "S", "S", "W", "S", "S", "W", "S", "S", "Rh", "Rh", "Rh", "Rh", "Rh", "Rh", "Rh", "Rh", "Rh", "Rh", "Rh", "Rh", "Rh", "Rh", "Rh", "Rh", "Rh", "Rh", "Rh", "Rh", "Rh", "Rh", "Rh", "Rh", "Rh", "Rh", "Rh", "Rh", "Rh", "Rh", "Rh", "Rh", "Rh", "Rh", "Rh", "Rh"], "positions_A": [[-20.392, 3.69, 17.346], [-20.391, 5.513, 18.923], [-20.398, 5.493, 15.764], [-17.217, 3.69, 17.325], [-17.219, 5.513, 18.896], [-17.274, 5.504, 15.744], [-18.817, 6.424, 17.355], [-18.796, 8.264, 18.901], [-18.808, 8.25, 15.79], [-14.037, 3.683, 17.322], [-14.064, 5.514, 18.88], [-14.073, 5.512, 15.761], [-15.654, 6.43, 17.32], [-15.628, 8.26, 18.879], [-15.613, 8.256, 15.756], [-10.878, 3.678, 17.36], [-10.892, 5.519, 18.905], [-10.883, 5.503, 15.795], [-12.473, 6.435, 17.33], [-12.474, 8.258, 18.902], [-12.417, 8.245, 15.744], [-0.055, 0.001, 13.635], [-3.759, 0.002, 13.576], [-7.42, 0.0, 13.542], [0.017, 2.745, 13.539], [-3.641, 2.746, 13.564], [-7.333, 2.745, 13.623], [-9.245, 1.394, 12.269], [-1.85, 4.128, 12.256], [-5.546, 4.108, 12.252], [-9.245, -1.395, 12.263], [-1.849, 1.361, 12.254], [-5.546, 1.38, 12.254], [-7.396, 0.0, 10.966], [0.0, 2.745, 10.966], [-3.698, 2.745, 10.966], [-7.396, 2.745, 10.966], [0.0, 5.49, 10.966], [-3.698, 0.0, 10.966], [-5.547, 4.117, 9.569], [-9.244, -1.372, 9.569], [-1.849, 1.372, 9.569], [-5.547, 1.372, 9.569], [-9.244, 1.372, 9.569], [-1.849, 4.117, 9.569], [-3.698, 2.745, 8.2], [-7.396, 2.745, 8.2], [0.0, 0.0, 8.2], [-3.698, 0.0, 8.2], [-7.396, 0.0, 8.2], [0.0, 2.745, 8.2], [-1.849, 1.372, 7.0], [-5.547, 1.372, 7.0], [-9.244, 1.372, 7.0], [-1.849, 4.117, 7.0], [-5.547, 4.117, 7.0], [-9.244, -1.372, 7.0]]}, "structure_after_dft": {"cell_A": [[0.0, 5.49, 0.0], [-11.093, -2.745, 0.0], [0.0, 0.0, 25.923]], "symbols": ["W", "S", "S", "W", "S", "S", "W", "S", "S", "W", "S", "S", "W", "S", "S", "W", "S", "S", "W", "S", "S", "Rh", "Rh", "Rh", "Rh", "Rh", "Rh", "Rh", "Rh", "Rh", "Rh", "Rh", "Rh", "Rh", "Rh", "Rh", "Rh", "Rh", "Rh", "Rh", "Rh", "Rh", "Rh", "Rh", "Rh", "Rh", "Rh", "Rh", "Rh", "Rh", "Rh", "Rh", "Rh", "Rh", "Rh", "Rh", "Rh"], "positions_A": [[-20.388, 3.695, 17.312], [-20.39, 5.507, 18.898], [-20.396, 5.498, 15.721], [-17.205, 3.689, 17.303], [-17.228, 5.51, 18.874], [-17.282, 5.502, 15.721], [-18.822, 6.421, 17.332], [-18.794, 8.266, 18.87], [-18.791, 8.248, 15.756], [-14.022, 3.684, 17.308], [-14.066, 5.516, 18.859], [-14.093, 5.508, 15.736], [-15.66, 6.43, 17.304], [-15.618, 8.26, 18.859], [-15.585, 8.254, 15.733], [-10.867, 3.674, 17.333], [-10.887, 5.52, 18.871], [-10.888, 5.502, 15.759], [-12.476, 6.434, 17.304], [-12.458, 8.253, 18.878], [-12.408, 8.245, 15.718], [-0.064, 0.001, 13.593], [-3.799, -0.004, 13.567], [-7.434, -0.003, 13.544], [0.027, 2.743, 13.542], [-3.606, 2.741, 13.56], [-7.308, 2.745, 13.59], [-9.243, 1.383, 12.27], [-1.851, 4.124, 12.252], [-5.547, 4.115, 12.243], [-9.245, -1.379, 12.267], [-1.85, 1.369, 12.248], [-5.544, 1.377, 12.247], [-7.396, 0.0, 10.964], [0.0, 2.745, 10.964], [-3.698, 2.745, 10.964], [-7.396, 2.745, 10.964], [0.0, 5.49, 10.964], [-3.698, 0.0, 10.964], [-5.547, 4.117, 9.578], [-9.244, -1.372, 9.578], [-1.849, 1.372, 9.578], [-5.547, 1.372, 9.578], [-9.244, 1.372, 9.578], [-1.849, 4.117, 9.578], [-3.698, 2.745, 8.228], [-7.396, 2.745, 8.228], [0.0, 0.0, 8.228], [-3.698, 0.0, 8.228], [-7.396, 0.0, 8.228], [0.0, 2.745, 8.228], [-1.849, 1.372, 7.018], [-5.547, 1.372, 7.018], [-9.244, 1.372, 7.018], [-1.849, 4.117, 7.018], [-5.547, 4.117, 7.018], [-9.244, -1.372, 7.018]]}}, {"contact_thickness": "7 planes", "contact_strains": [0.0249, -0.0237], "area_A2": 60.9, "weight": 0.5, "values": {"electron_barrier_eV": 0.96, "hole_barrier_eV": 1.107, "work_function_of_slab_underside_eV": 4.692, "vacuum_level_change_on_adding_sheet_eV": 0.039, "rigid_work_of_separation_J_per_m2": 1.791, "spacing_between_outer_planes_A": 2.134}, "largest_force_eV_per_A": 0.005, "structure_from_learned_potential": {"cell_A": [[0.0, 5.49, 0.0], [-11.093, -2.745, 0.0], [0.0, 0.0, 27.272]], "symbols": ["W", "S", "S", "W", "S", "S", "W", "S", "S", "W", "S", "S", "W", "S", "S", "W", "S", "S", "W", "S", "S", "Rh", "Rh", "Rh", "Rh", "Rh", "Rh", "Rh", "Rh", "Rh", "Rh", "Rh", "Rh", "Rh", "Rh", "Rh", "Rh", "Rh", "Rh", "Rh", "Rh", "Rh", "Rh", "Rh", "Rh", "Rh", "Rh", "Rh", "Rh", "Rh", "Rh", "Rh", "Rh", "Rh", "Rh", "Rh", "Rh", "Rh", "Rh", "Rh", "Rh", "Rh", "Rh"], "positions_A": [[-14.186, 0.939, 18.685], [-14.213, 2.773, 20.24], [-14.213, 2.768, 17.125], [-11.03, 0.934, 18.718], [-11.034, 2.777, 20.262], [-11.031, 2.759, 17.154], [-12.618, 3.693, 18.69], [-12.622, 5.515, 20.265], [-12.574, 5.498, 17.101], [-7.876, 0.938, 18.697], [-7.85, 2.774, 20.248], [-7.858, 2.765, 17.135], [-9.446, 3.693, 18.696], [-9.443, 5.515, 20.272], [-9.474, 5.496, 17.109], [-4.705, 0.945, 18.674], [-4.687, 2.773, 20.237], [-4.659, 2.767, 17.106], [-6.27, 3.691, 18.676], [-6.278, 5.517, 20.243], [-6.321, 5.51, 17.102], [0.006, 0.001, 14.897], [-3.653, 0.001, 14.914], [-7.337, 0.001, 14.978], [-0.02, 2.747, 15.024], [-3.757, 2.747, 14.96], [-7.431, 2.746, 14.908], [-9.247, 1.349, 13.627], [-1.846, 4.098, 13.623], [-5.546, 4.12, 13.619], [-9.247, -1.349, 13.632], [-1.846, 1.392, 13.628], [-5.547, 1.368, 13.618], [-7.396, 0.0, 12.291], [0.0, 2.745, 12.291], [-3.698, 2.745, 12.291], [-7.396, 2.745, 12.291], [0.0, 5.49, 12.291], [-3.698, 0.0, 12.291], [-5.547, 4.117, 10.949], [-9.244, -1.372, 10.949], [-1.849, 1.372, 10.949], [-5.547, 1.372, 10.949], [-9.244, 1.372, 10.949], [-1.849, 4.117, 10.949], [-3.698, 2.745, 9.579], [-7.396, 2.745, 9.579], [0.0, 0.0, 9.579], [-3.698, 0.0, 9.579], [-7.396, 0.0, 9.579], [0.0, 2.745, 9.579], [-1.849, 1.372, 8.23], [-5.547, 1.372, 8.23], [-9.244, 1.372, 8.23], [-1.849, 4.117, 8.23], [-5.547, 4.117, 8.23], [-9.244, -1.372, 8.23], [-11.093, -2.745, 7.0], [-3.698, 0.0, 7.0], [-7.396, 0.0, 7.0], [-11.093, 0.0, 7.0], [-3.698, 2.745, 7.0], [-7.396, 2.745, 7.0]]}, "structure_after_dft": {"cell_A": [[0.0, 5.49, 0.0], [-11.093, -2.745, 0.0], [0.0, 0.0, 27.272]], "symbols": ["W", "S", "S", "W", "S", "S", "W", "S", "S", "W", "S", "S", "W", "S", "S", "W", "S", "S", "W", "S", "S", "Rh", "Rh", "Rh", "Rh", "Rh", "Rh", "Rh", "Rh", "Rh", "Rh", "Rh", "Rh", "Rh", "Rh", "Rh", "Rh", "Rh", "Rh", "Rh", "Rh", "Rh", "Rh", "Rh", "Rh", "Rh", "Rh", "Rh", "Rh", "Rh", "Rh", "Rh", "Rh", "Rh", "Rh", "Rh", "Rh", "Rh", "Rh", "Rh", "Rh", "Rh", "Rh"], "positions_A": [[-14.175, 0.935, 18.662], [-14.213, 2.772, 20.212], [-14.228, 2.762, 17.095], [-11.026, 0.926, 18.676], [-11.032, 2.774, 20.218], [-11.033, 2.758, 17.111], [-12.622, 3.693, 18.656], [-12.609, 5.51, 20.231], [-12.572, 5.494, 17.054], [-7.883, 0.932, 18.668], [-7.85, 2.773, 20.214], [-7.84, 2.76, 17.101], [-9.442, 3.695, 18.658], [-9.45, 5.509, 20.236], [-9.474, 5.492, 17.052], [-4.711, 0.942, 18.653], [-4.677, 2.77, 20.212], [-4.64, 2.761, 17.078], [-6.26, 3.688, 18.653], [-6.288, 5.514, 20.216], [-6.332, 5.504, 17.073], [0.007, -0.005, 14.903], [-3.641, -0.004, 14.92], [-7.328, -0.002, 14.97], [-0.012, 2.749, 15.012], [-3.771, 2.744, 14.956], [-7.441, 2.74, 14.914], [-9.245, 1.361, 13.619], [-1.848, 4.106, 13.617], [-5.547, 4.121, 13.611], [-9.245, -1.358, 13.625], [-1.847, 1.386, 13.621], [-5.547, 1.372, 13.608], [-7.396, 0.0, 12.292], [0.0, 2.745, 12.292], [-3.698, 2.745, 12.292], [-7.396, 2.745, 12.292], [0.0, 5.49, 12.292], [-3.698, 0.0, 12.292], [-5.547, 4.117, 10.96], [-9.244, -1.372, 10.96], [-1.849, 1.372, 10.96], [-5.547, 1.372, 10.96], [-9.244, 1.372, 10.96], [-1.849, 4.117, 10.96], [-3.698, 2.745, 9.59], [-7.396, 2.745, 9.59], [0.0, 0.0, 9.59], [-3.698, 0.0, 9.59], [-7.396, 0.0, 9.59], [0.0, 2.745, 9.59], [-1.849, 1.372, 8.257], [-5.547, 1.372, 8.257], [-9.244, 1.372, 8.257], [-1.849, 4.117, 8.257], [-5.547, 4.117, 8.257], [-9.244, -1.372, 8.257], [-11.093, -2.745, 7.019], [-3.698, 0.0, 7.019], [-7.396, 0.0, 7.019], [-11.093, 0.0, 7.019], [-3.698, 2.745, 7.019], [-7.396, 2.745, 7.019]]}}], "notes_on_the_results": {"notes": ["the sheet is chemically bound, by over 1 J/m², so mixed states may lie in its gap, and the barriers only say where the free sheet's edges would lie"]}, "run_times": ["starting structure from the learned potential PET-MAD, 2 runs (57 to 63 atoms): 42 to 52 s each on 16 vCPUs (AMD EPYC).", "r²SCAN+rVV10 relaxation in our DFT code, 2 runs (57 to 63 atoms): 198 to 244 s each on 16 vCPUs (AMD EPYC).", "r²SCAN+rVV10 single point in our DFT code, 2 runs (57 to 63 atoms): 128 to 140 s each on 16 vCPUs (AMD EPYC).", "r²SCAN+rVV10 single points on the whole and its two parts in our DFT code (57 atoms): 88 s on 16 vCPUs (AMD EPYC).", "r²SCAN+rVV10 single points on the whole and its two parts in our DFT code (63 atoms): 167 s on 16 vCPUs (AMD EPYC).", "single point in r²SCAN+rVV10, in our DFT code, 2 runs (36 to 42 atoms): 91 to 109 s each on 8 vCPUs (AMD EPYC, Intel Xeon)."]}